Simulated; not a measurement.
{"formula": "C20H16N4O16Yb2", "space_group": "P-1", "property": "one free layer's structure and bands, and the energy to peel it off the crystal", "method": {"name": "r²SCAN+rVV10, with HSE06 for the gap that is marked so", "program": "dft", "known_error": "Layers with moments or a Hubbard U are all but untested against measurement, and in our tests of r²SCAN+rVV10 on others its exfoliation energies lay within the wide scatter of measurements for three crystals and 35% under the one measurement for a fourth, the gaps of 11 monolayers were on average a fifth narrower than tunnelling spectra give on a substrate (which itself narrows them), and the ionisation energies of three dichalcogenides were within 0.15 eV of the usual values on a substrate, so that with the narrow gaps their affinities came out 0.4 to 0.6 eV too large, while wide-gap BN's ionisation energy was 1.5 eV too small. Those tests were all without HSE06."}, "notes": ["The layers touch through hydrogen atoms and may be held by hydrogen bonds, which hold none of the crystals in our tests.", "Here k is in the reciprocal vectors of the layer's cell.", "The f electrons may fill other orbitals in each run in HSE06 or with spin–orbit coupling, which isn't checked, so those gaps are less sure.", "The layer's other figures leave out spin–orbit coupling.", "The free layer keeps the order of spins that it has within the crystal, and no other was tried.", "The shortest contact between the crystal's layers is N–H.", "The layer was relaxed with about 14 Å of vacuum between its images, keeping its symmetry, and wasn't tested for distortions or unstable vibrations. Its cell is converged to about 0.3% by its stress, with any steps made between relaxations in fixed cells.", "The space group and the ground state are the bulk crystal's, as are the sizes of the errors in the later notes, though their warnings about the method hold for the layer too.", "The remaining notes are on the crystal's structure and ground state.", "r²SCAN binds trivalent Yb too weakly, by about 0.6 eV for each Yb atom beyond its usual error, and divalent YbCl₂ by 0.4, in our tests against measurement. It also puts Yb's filled 4f levels too high, which narrows the gap of a compound of divalent Yb or closes it.", "Beside the open 4f shell of trivalent Ce, Eu or Yb, the gap in r²SCAN+rVV10 usually opens at the 4f levels, and was 4 to 8 times too narrow in our tests on five oxides.", "r²SCAN+rVV10 can choose the wrong magnetic order, or give one to a crystal that really has none."], "caution": "Some of these results are doubtful; see the notes after them.", "values": {"exfoliation_energy_meV_per_Å2": 48.5, "exfoliation_energy_meV_per_atom": 40, "layer_band_gap_eV": 0.8, "layer_gap_is_direct": null, "layer_least_direct_gap_eV": 0.81, "layer_least_direct_gap_at": "k = (0.5, −0.5)", "layer_band_gap_hse06_eV": 3.9, "layer_band_gap_with_spin_orbit_eV": 0.83, "layer_ionisation_energy_eV": 5.48, "layer_electron_affinity_eV": 4.68, "layer_magnetic_order": "antiferromagnetic", "layer_thickness_between_outermost_nuclei_Å": 17.6, "layer_strain_when_freed_percent": {"least": -1.8, "greatest": 0.2}, "layer_spacing_in_the_crystal_Å": 11.59, "shortest_contact_between_layers_Å": 1.68}, "structure": {"free_layer": {"layer_group_in_its_standard_setting": "p-1", "cell": {"a": 6.535, "b": 7.345, "gamma": 98.71}, "columns": ["element", "x", "y", "height_Å", "moment_within_its_sphere_μB"], "atoms": [["N", 0.5149, 0.6049, -7.261, 0.0], ["N", 0.8551, 0.7007, -7.026, 0.0], ["N", 0.1449, 0.2993, 7.026, 0.0], ["N", 0.4851, 0.3951, 7.261, 0.0], ["H", 0.7279, 0.5664, -8.8, 0.0], ["H", 0.0073, 0.7188, -7.247, 0.0], ["H", 0.2516, 0.6589, -5.077, 0.0], ["H", 0.0113, 0.8807, -4.55, 0.0], ["H", 0.0924, 0.3029, -3.296, 0.0], ["H", 0.1997, 0.4927, -2.672, 0.0], ["H", 0.1136, 0.7756, -1.075, 0.0], ["H", 0.779, 0.1971, -0.329, 0.0], ["H", 0.221, 0.8029, 0.329, 0.0], ["H", 0.8864, 0.2244, 1.075, 0.0], ["H", 0.8003, 0.5073, 2.672, 0.0], ["H", 0.9076, 0.6971, 3.296, 0.0], ["H", 0.9887, 0.1193, 4.55, 0.0], ["H", 0.7484, 0.3411, 5.077, 0.0], ["H", 0.9927, 0.2812, 7.247, 0.0], ["H", 0.2721, 0.4336, 8.8, 0.0], ["Yb", 0.2099, 0.1656, -0.901, -0.94], ["Yb", 0.7901, 0.8344, 0.901, 0.94], ["C", 0.6978, 0.6166, -7.816, 0.0], ["C", 0.5529, 0.6846, -6.016, 0.0], ["C", 0.7663, 0.7475, -5.85, 0.0], ["C", 0.4161, 0.7075, -4.983, 0.0], ["C", 0.8475, 0.8345, -4.694, 0.0], ["C", 0.4948, 0.7948, -3.823, 0.0], ["C", 0.7093, 0.8566, -3.674, 0.0], ["C", 0.3459, 0.8372, -2.777, 0.0], ["C", 0.7975, 0.9281, -2.361, 0.0], ["C", 0.5945, 0.4532, -0.173, 0.0], ["C", 0.4055, 0.5468, 0.173, 0.0], ["C", 0.2025, 0.0719, 2.361, 0.0], ["C", 0.6541, 0.1628, 2.777, 0.0], ["C", 0.2907, 0.1434, 3.674, 0.0], ["C", 0.5052, 0.2052, 3.823, 0.0], ["C", 0.1525, 0.1655, 4.694, 0.0], ["C", 0.5839, 0.2925, 4.983, 0.0], ["C", 0.2337, 0.2525, 5.85, 0.0], ["C", 0.4471, 0.3154, 6.016, 0.0], ["C", 0.3022, 0.3834, 7.816, 0.0], ["O", 0.2044, 0.3583, -2.731, 0.0], ["O", 0.1947, 0.7145, -2.483, 0.0], ["O", 0.9541, 0.052, -2.39, -0.01], ["O", 0.3755, 0.9965, -2.283, 0.0], ["O", 0.7164, 0.8536, -1.318, 0.01], ["O", 0.5568, 0.2954, -0.703, 0.0], ["O", 0.1086, 0.8443, -0.202, 0.0], ["O", 0.2309, 0.4624, -0.098, 0.0], ["O", 0.7691, 0.5376, 0.098, 0.0], ["O", 0.8914, 0.1557, 0.202, 0.0], ["O", 0.4432, 0.7046, 0.703, 0.0], ["O", 0.2836, 0.1464, 1.318, -0.01], ["O", 0.6245, 0.0035, 2.283, 0.0], ["O", 0.0459, 0.948, 2.39, 0.01], ["O", 0.8053, 0.2855, 2.483, 0.0], ["O", 0.7956, 0.6417, 2.731, 0.0]], "relaxed_in": "r²SCAN+rVV10"}, "bulk_crystal": {"cell": {"a": 6.658, "b": 7.334, "c": 11.896, "alpha": 86.88, "beta": 77.1, "gamma": 81.13}, "sites": [["N", "2i", 0.0932, 0.2856, 0.11], ["N", "2i", 0.2478, 0.6349, 0.8765], ["H", "2i", 0.1059, 0.6008, 0.7368], ["H", "2i", 0.2272, 0.2703, 0.1391], ["H", "2i", 0.2651, 0.8063, 0.533], ["H", "2i", 0.3508, 0.1209, 0.8967], ["H", "2i", 0.3487, 0.4977, 0.2764], ["H", "2i", 0.4167, 0.6854, 0.0693], ["H", "2i", 0.4094, 0.7787, 0.4105], ["H", "2i", 0.4849, 0.649, 0.7923], ["Yb", "2i", 0.3231, 0.1663, 0.4222], ["C", "2i", 0.0572, 0.2403, 0.0062], ["C", "2i", 0.0862, 0.5468, 0.515], ["C", "2i", 0.0908, 0.1377, 0.8161], ["C", "2i", 0.0922, 0.6427, 0.824], ["C", "2i", 0.1257, 0.8084, 0.1745], ["C", "2i", 0.1592, 0.7064, 0.9837], ["C", "2i", 0.1843, 0.1608, 0.9068], ["C", "2i", 0.2302, 0.8483, 0.2673], ["C", "2i", 0.2271, 0.0739, 0.7034], ["C", "2i", 0.2514, 0.7289, 0.0751], ["O", "2i", 0.0286, 0.703, 0.5613], ["O", "2i", 0.1767, 0.1463, 0.6131], ["O", "2i", 0.1882, 0.0088, 0.3073], ["O", "2i", 0.2676, 0.4639, 0.4925], ["O", "2i", 0.3615, 0.7214, 0.2964], ["O", "2i", 0.3736, 0.3636, 0.2613], ["O", "2i", 0.387, 0.9577, 0.7052], ["O", "2i", 0.3943, 0.8445, 0.4859]], "relaxed_in": "r²SCAN+rVV10", "starting_structure": "a measured one from the Crystallography Open Database"}}, "ground_state": {"method": "r²SCAN+rVV10", "program": "dft", "energy_above_hull_meV_per_atom": 127, "magnetic_order": "antiferromagnetic", "kind_of_order_is_decided_in_this_method": false}, "notes_on_the_results": {"notes": ["The layer's gap comes out indirect, with its valence top at k = (0.5, −0.5) and its conduction bottom at k = (0, 0.5), but by under 0.1 eV, too little for the method to settle.", "In HSE06, by the DFT code, at the same positions and without spin–orbit coupling, the layer's gap is 3.90 eV. The crystal's gap in HSE06 is 3.37 eV.", "In the DFT code's r²SCAN+rVV10, the layer's gap is 0.83 eV with spin–orbit coupling and 0.80 eV without. The run with the coupling was started with the spins along the layer's normal.", "The remaining notes are on the crystal's structure and ground state.", "The magnetic order is undecided, since the lowest states are too close to rank with confidence.", "The gap depends on the order: in r²SCAN+rVV10 and on the same k-points, another state, with a net moment of 1.0 μB per formula unit, has a gap that is 0.06 eV narrower."]}, "run_times": {"this_property": ["r²SCAN+rVV10 single point, 5 runs (58 atoms, spin-polarised): from 1.8 min (25 k-points, cell with vacuum) to 2.8 min (100 k-points) on 16 vCPUs (AMD EPYC), summing to 12 min.", "r²SCAN+rVV10 relaxation in a fixed cell, 5 runs (58 atoms, 25 k-points, spin-polarised, cell with vacuum): from 3.7 min (8 steps) to 9.1 min (21 steps) on 16 vCPUs (AMD EPYC), summing to 29 min.", "r²SCAN+rVV10 single point with band energies, 5 runs (58 atoms, spin-polarised, cell with vacuum): from 1.9 min (16 k-points, bands at 14 k-points) to 5.1 min (25 k-points, bands at 67 k-points) on 16 vCPUs (AMD EPYC), summing to 18 min.", "HSE06 single point with band energies, 2 runs (58 atoms, spin-polarised): 41 min (18 k-points, bands at 3 k-points) and 4.6 h (9 k-points, bands at 2 k-points, cell with vacuum) on 32 vCPUs (AMD EPYC).", "r²SCAN+rVV10+SOC single point with band energies (58 atoms, 16 k-points, bands at 14 k-points, cell with vacuum): 3.5 min on 16 vCPUs (AMD EPYC).", "Together these used 187 vCPU-hours."]}}